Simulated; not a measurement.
{"formula": "CdCr2O4", "space_group": "Fd-3m", "property": "an insulator's onset of absorption, refractive index and limiting solar efficiency", "method": {"name": "an absorption spectrum, starting from the crystal as relaxed in r²SCAN+U (U = 1 eV on Cr)", "program": "Our DFT code; VASP 6.6.1", "settings": {"gap": "G0W0", "wavelength": 589, "thickness": 500}, "run_in": "r²SCAN+U", "by_quantity": ["optical gap: r²SCAN+U with independent particles and G₀W₀'s gap, where absorption reaches 1 per μm; by direct transitions alone, 0.39 eV above the indirect gap", "band gap: G₀W₀ from r²SCAN; by VASP", "birefringence: r²SCAN+U with independent particles and G₀W₀'s gap, at 589 nm; in size", "birefringence: r²SCAN+U with independent particles and G₀W₀'s gap, at long wavelengths; in size", "electronic permittivity: r²SCAN+U with independent particles and G₀W₀'s gap", "refractive index: r²SCAN+U with independent particles and G₀W₀'s gap, at 589 nm", "refractive index: r²SCAN+U with independent particles and G₀W₀'s gap, at long wavelengths"], "in_general": "Direct transitions are summed as independent particles, usually on r²SCAN's bands, and all are moved by one shift, to the chosen method's least direct gap. Excitons, local fields, phonons and spin–orbit coupling are left out. Abbe numbers are typically a quarter too high, and absorption near the edge is often only half the measured. Our DFT code gives the shifted dielectric function and the gap's transitions, from few k-points, since it interpolates by k·p theory. Our own scripts work out the absorption, indices, Kane energy and a film's limiting efficiency under NREL's ASTM G173 spectrum.", "caveats": ["A shift to G₀W₀'s gap, with no excitons to draw the absorption back down, tends to make the index and its dispersion too low, most where the gap is wide."]}, "notes": ["In a magnet one shift for all transitions is crude, and those within an ion's own shell, which colour many such crystals, are missing.", "A shift to G₀W₀'s gap, with no excitons to draw the absorption back down, tends to make the index and its dispersion too low, most where the gap is wide. Our tests of the index and the Abbe number were with HSE06's gap."], "values": {"photon_energy_at_which_absorption_reaches_1_per_μm_in_eV": "3.43 (by direct transitions alone, 0.39 eV above the indirect gap)", "height_of_the_onset_of_absorption_above_the_band_gap_in_eV": 0.39, "Kane_energy_of_the_transition_across_the_least_direct_gap_in_eV": 0.02, "spread_of_the_onset_of_absorption_between_polarisations_in_eV": 0, "absorption_coefficient_at_589_nm_in_per_μm": 0, "limiting_solar_efficiency_of_a_film_500_nm_thick_in_%": 1.4, "refractive_index_at_589_nm": 2.23, "refractive_index_at_589_nm_if_that_lies_below_the_direct_gap": 2.23, "long-wave_refractive_index_by_independent_particles": 2.15, "electronic_permittivity_by_independent_particles": 4.64, "birefringence_at_589_nm": 0, "birefringence_at_589_nm_if_that_lies_below_the_direct_gap": 0, "long-wave_birefringence_by_independent_particles": 0, "Abbe_number": 18.7, "band_gap_by_G₀W₀_to_which_the_spectrum_is_moved_in_eV": "3.04 (by VASP)"}, "structure": {"origin_choice": 2, "cell": {"a": 8.624}, "sites": [["Cd", "8a", 0.125, 0.125, 0.125], ["Cr", "16d", 0.5, 0.5, 0.5], ["O", "32e", 0.2685, 0.2685, 0.2685]], "relaxed_in": "r²SCAN+U (U = 1 eV on Cr)", "starting_structure": "a measured one from the Crystallography Open Database"}, "notes_on_the_results": {"notes": ["Optical spectrum by independent particles, in our DFT code with r²SCAN+U, without excitons, local fields, phonons or spin–orbit coupling. Every transition is moved up by 0.73 eV, which makes the least direct gap the same as in VASP's G₀W₀ from r²SCAN, 3.34 eV. The band gap in VASP's G₀W₀ from r²SCAN is 3.04 eV, and without phonons nothing is absorbed between the two.", "The transition across r²SCAN+U's least direct gap, at a point near k = (0.95, 0, 0), is weak: its Kane energy 2|p|²/m is 0.02 eV, as a mean over polarisations. Both ends of the gap are degenerate there, and the Kane energy is for one state at one end, summed over those at the other. If their numbers differ, that one state is at the end with fewer. The first one at that point whose mean Kane energy is 1 eV or more lies 1.98 eV higher.", "Averaged over polarisations, absorption reaches 1 per μm (10⁴ cm⁻¹) at 3.43 eV, which is 0.39 eV above the band gap of 3.04 eV, and 10 per μm at 3.72 eV. At 589 nm (2.10 eV) there is none.", "Up to 10 eV, the mean ε₂ has peaks of 8.1 at 6.8 eV and 5.6 at 8.8 eV.", "With the ions held, the mean permittivity is 4.64 in the static limit, for a long-wave index of 2.15. At 589 nm the refractive index is 2.23. The index rises by 0.0659 from 656 to 486 nm, for an Abbe number of 18.7.", "Sunlight (AM1.5G) offers 1.7 mA/cm² above the band gap of 3.04 eV, of which a film 500 nm thick on a mirror, with no reflection at its front, absorbs 0.6 by direct transitions. With only the radiative loss of a perfect absorber with that gap, the film's efficiency would be 1.4%."]}, "run_times": {"this_calculation": ["Our DFT code, r²SCAN+U single point with band energies (14 atoms, 6×6×6 k-mesh, bands at 2 k-points, spin-polarised): 16 s on 4 vCPUs (AMD EPYC).", "Our DFT code, r²SCAN+U single point with independent-particle optics, 2 runs (14 atoms, 6×6×6 k-mesh, spin-polarised): 44 s (1 k-point for the optics, 42 empty bands) and 4.0 min (58 empty bands) on 4 vCPUs."]}}